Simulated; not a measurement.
{"formula": "MnSiO3", "space_group": "C2/c", "property": "the elastic constants, and the bulk, shear and Young's moduli", "method": {"name": "small strains, starting from the crystal as relaxed in PBE", "program": "our DFT code", "run_in": "PBE", "as_run": ["Our DFT code strained the relaxed crystal, in PBE."], "by_quantity": ["bulk modulus: PBE, Hill's mean"], "in_general": "The cell is strained slightly along each independent direction, its atoms are relaxed, and the elastic constants are read from the stresses, in the ground state's own method and magnetic order. The moduli are Hill's means for a dense polycrystal at 0 K. They say how a perfect crystal gives at first, and nothing of when it yields or breaks. Our DFT code, VASP or ABINIT gives the forces and stresses, and our own scripts fit the constants to them. Outside our DFT code they also relax the atoms, and they correct VASP's stress for its cutoff."}, "notes": ["Our DFT code strained the relaxed crystal, in PBE."], "caution": "Some of these results are doubtful; see the notes after them.", "structure": {"cell": {"a": 10.154, "b": 9.601, "c": 5.378, "beta": 111.34}, "sites": [["Mn", "4e", 0, 0.121, 0.25], ["Mn", "4e", 0, 0.7647, 0.25], ["Si", "8f", 0.2008, 0.4175, 0.2308], ["O", "8f", 0.1234, 0.2679, 0.1326], ["O", "8f", 0.1253, 0.0877, 0.6501], ["O", "8f", 0.1494, 0.4792, 0.467]], "relaxed_in": "PBE", "starting_structure": "a measured one from the Crystallography Open Database"}, "values": {"bulk_modulus_in_GPa": 54, "shear_modulus_in_GPa": 32, "Young's_modulus_in_GPa": 79}, "notes_on_the_results": {"notes": ["Elastic constants in GPa (atoms relaxed under strains of about 1%, x along a and y in the plane of a and b): C₁₁ = 71.8, C₁₂ = 19.4, C₁₃ = 51.1, C₂₂ = 72.6, C₂₃ = 74.9, C₃₃ = 230, C₄₄ = 46.5, C₅₅ = 39.2, C₆₆ = 22.1, C₁₅ = 22.7, C₂₅ = 16.1, C₃₅ = 13.6, C₄₆ = 10.5.", "A polycrystal, by Hill's mean: bulk modulus 53.7 GPa, shear modulus 31.7 GPa, Young's modulus 79.4 GPa, Poisson's ratio 0.25. The crystal is so anisotropic that the mean is only a rough guide, since Reuss's and Voigt's bounds put the bulk modulus between 33.4 and 73.9 GPa and the shear modulus between 26.5 and 36.8 GPa."]}, "run_times": {"this_calculation": ["Our DFT code, PBE relaxation in a fixed cell for the elastic constants, 9 runs (40 atoms, 45 k-points, spin-polarised): from 47 s (1 step) to 4.1 min (6 steps) on 16 vCPUs, summing to 21 min."]}}